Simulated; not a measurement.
{"formula": "Cd3ZnTe4", "space_group": "P-43m", "property": "point defect", "of": {"defect": "In on Cd's site"}, "method": {"name": "DD-RSH-CAM supercell at one k-point, with the atoms relaxed from where r²SCAN+rVV10 left them after a search in PBEsol, and corrected for its size, with r²SCAN+rVV10's changes of energy in a larger supercell of 96 atoms", "program": "VASP 6.6.1, with our DFT code for the band gap and the permittivities, and pydefect 0.10.1 for the correction", "known_error": "Seventeen donors' levels were 0.19 eV from measured ones on average, but the six deeper than 0.1 eV were 0.4 off and the worst 1.7; those tests had no larger supercell and no relaxation in the hybrid."}, "notes": ["Charges from +1 to −1 were calculated, in a supercell of 48 atoms whose images lie 11.1 Å apart. There, at one mean-value k-point, away from Γ, VASP relaxed twelve defect structures with PBEsol, and then, with r²SCAN+rVV10, the best at each charge that the defect held. A relaxation stops, often at its first step in the second functional, once it is predicted to gain under 4 meV more in the first or 8 meV in the second, and that gain is counted. One that runs out of steps may have up to 50 meV left. The size correction (after Kumagai and Oba) uses a static permittivity of 10.5.", "Only the nearest neighbours are listed, so longer bonds may be left out.", "The remaining notes are on the crystal's structure and ground state.", "The gap in r²SCAN+rVV10 is typically 20 to 30% too narrow, by our tests.", "With spin–orbit coupling a gap in r²SCAN+rVV10 is usually too narrow, so it needn't be nearer the real one than the gap without."], "caution": "Some of these results are doubtful; see the notes after them.", "structure": {"cell": {"a": 6.406}, "sites": [["Cd", "3c", 0, 0.5, 0.5], ["Zn", "1a", 0, 0, 0], ["Te", "4e", 0.2393, 0.2393, 0.2393]], "relaxed_in": "r²SCAN+rVV10", "starting_structure": "an ordered model of a disordered alloy, made by putting other elements into a structure from the Materials Project or the Crystallography Open Database and relaxing it with the learned potential PET-OMat"}, "values": {"host_band_gap_eV": 2.12, "stable_charges": [1, -1], "further_charges_may_be_stable": true, "transition_levels": [{"charges": "+1/-1", "above_valence_band_eV": 2.1, "below_conduction_band_eV": 0.02}]}, "ground_state": {"method": "r²SCAN+rVV10", "program": "our DFT code", "energy_above_hull_meV_per_atom": 8, "magnetic_order": "none"}, "notes_on_the_results": {"notes": ["VASP then relaxed the perfect cell and three of the defect's structures in DD-RSH-CAM, on the same lattice but without dispersion forces. The perfect cell's atoms moved by up to 0.02 Å, which gained 0.02 eV, and the defect's structures were given the same moves beforehand. The valence-band top is the perfect cell's highest level, moved by r²SCAN's step from its k-point to the true top, and the gap of 2.1 eV is DD-RSH-CAM's by our DFT code. These values leave out spin–orbit coupling, which narrows the ground state's gap by 0.26 eV. DD-RSH-CAM's share of exact exchange falls from 100% at short range to 13% at long range, which is the inverse of the crystal's electronic permittivity, and is half way between at 0.4 Å.", "With r²SCAN+rVV10, VASP also relaxed the states that are stable or nearly so in a larger supercell, of 96 atoms whose images lie 15.7 Å apart, and corrected them likewise. That changed their energies by 0.00 eV at +1, −0.02 eV at 0 and −0.05 eV at −1. DD-RSH-CAM wasn't run in that cell, and its energies at those charges are given the same changes.", "As the Fermi level rises through the gap, the defect's charge goes from +1 to −1. (+1/−1) lies 2.10 eV above the valence-band top and 0.02 eV below the conduction-band bottom. It takes more than one electron at once, but there the charge 0 lies 0.00 eV higher by a hydrogen-like estimate, so near that a negative U isn't shown.", "Counting from the valence-band top, the study from r²SCAN+rVV10's energies, in HSE06's gap of 1.7 eV, has (+1/0) shallow, about 0.014 eV from the conduction-band bottom by a hydrogen-like model.", "At a charge of +1, it has 4 Te at 2.80 Å, where Cd had 4 Te at 2.81 Å. At a charge of −1, it has 3 Te at 2.95 to 3.02 Å, 2 Cd at 3.20 Å and 1 Zn at 3.39 Å, where Cd had 4 Te at 2.81 Å (of which 1 Te is now 4.26 Å away), and lies 1.9 Å off the site.", "The defect's own relaxation in DD-RSH-CAM gained 0.00 eV at +1, 0.00 eV at 0 and 0.01 eV at −1.", "A charge of 0 came out stable in r²SCAN, and here its energy is only an estimate, so the level that skips it may be false.", "The level (+1/−1) lies so near the conduction-band bottom that the charge −1 may not be stable."]}, "run_times": {"this_property": ["Our DFT code, r²SCAN DFPT permittivity and Born charges with their ground state (8 atoms, 5×5×5 k-mesh, 7×7×7 k-mesh for the density and further k-points of its own for the field's response): 44 s on 16 vCPUs (AMD EPYC).", "Our DFT code, RPA@r²SCAN dielectric matrix at one q-point with its ground state (8 atoms, 4 k-points, 1,097 empty bands, 150 eV screening cutoff): 21 s on 16 vCPUs (AMD EPYC).", "Our DFT code, DD-RSH-CAM single point (8 atoms, 54 k-points): 38 s on 16 vCPUs (AMD EPYC).", "Our DFT code, DD-RSH-CAM's screened stand-in single point with band energies (8 atoms, 54 k-points, bands at 1 k-point): 50 s on 16 vCPUs (AMD EPYC).", "Our DFT code, r²SCAN single point, 2 runs (8 atoms): 6 s (32 k-points) and 8 s (128 k-points) on 4 vCPUs (AMD EPYC).", "Our DFT code, r²SCAN single point with band energies, 3 runs (8 atoms): from 8 s (32 k-points, bands at 19 k-points) to 10 s (5×5×5 k-mesh, bands at 4 k-points) on 4 vCPUs (AMD EPYC), summing to 26 s.", "Our DFT code, HSE06 single point with band energies (8 atoms, 54 k-points, bands at 1 k-point): 37 s on 16 vCPUs (AMD EPYC).", "Our DFT code, r²SCAN DFPT Γ-point phonons, permittivity and Born charges with their ground state (8 atoms, 5×5×5 k-mesh, 7×7×7 k-mesh for the density and further k-points of its own for the field's response): 77 s on 16 vCPUs (AMD EPYC).", "pydefect, finite-size charge corrections, 21 runs: 2 to 3 s each on 4 vCPUs, summing to 44 s.", "Its runs, timed or not, include those on the perfect crystal, and the semilocal search for the defect's structures."]}}